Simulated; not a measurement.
{"material": "amorphous SiO₂/largely crystalline HfO₂ with an oxide layer of 75% Ca and 25% Na", "family": "dipole layers between amorphous silica and largely crystalline hafnia", "design": {"dopant": "Ca", "codopant": "Na", "share": 25}, "added_cations_1e14_per_cm2": {"Ca": 5.44, "Na": 1.81}, "method": "Learned potentials made this structure. NEP89 quenched the two films, and PET-MAD relaxed them, and then, with every mass set to 25 u, melted the middle of the stack at 5000 K, held it at 3200 K for 4.5 ps, cooled it to 1400 K in 9 ps and then to 100 K, and relaxed it. r²SCAN at 500 eV (PAW, Γ point, dipole correction) then relaxed it for up to 12 steps, towards 0.12 eV/Å. Atoms tagged 0 stayed where the potentials put them, and those tagged 2 moved as one body. The undoped stacks' and crystalline oxides' values were calculated beforehand in the DFT code, with the same PAW files. A threshold shift is the vacuum step of a blank, which is the same stack with a layer of HfO₂, less this stack's.", "check_against_measurements": "This method missed its check: for six elements, differences between mean shifts were 0.32 V off, where 0.25 was allowed and predicting no change gives 0.44. That supports a large change's direction, and not its size. The other quantities are unchecked. No measured shift was compared for Ca. No measured shift was compared for Na.", "limits": "There is no silicon channel, gate metal or fixed charge, and the layer was put at the interface by hand. The potentials have no explicit long-range electrostatics. PET-MAD's energies favour large dipoles more than r²SCAN's do, so it probably exaggerates differences between layers. The slab's free faces can set its gap. The melt's height is fixed by an assumed volume for each oxide, which the added thickness mostly repeats.", "note": "This is one small glass. Its step scatters from glass to glass by 0.6 to 1.2 V, depending on the layer, so only the mean of many is a prediction. A state's shares are as the DFT code divides it among the atoms, and another division would give other shares.", "zero_of_the_shifts": "The blank only adds HfO₂ to HfO₂, which should shift nothing, yet its vacuum step lies 0.26 ± 0.05 V from that of the stack with no layer, for an unknown cause. So the zero of these shifts is unsure by about that much, and those from the blank were mostly more negative than the measured ones.", "threshold_shift_of_all_cells_V": {"mean": -1.138, "standard_error": 0.086, "cells": 128, "mean_from_the_stack_with_no_layer": -0.874}, "r2SCAN": {"vacuum_step_hafnia_less_silica_eV": 1.279, "slab_gap_eV": 3.009, "highest_filled_state_shares": {"O": 0.95, "Si": 0.0, "Hf": 0.05, "Ca": 0.0, "Na": 0.0}, "lowest_empty_state_shares": {"O": 0.74, "Si": 0.21, "Hf": 0.0, "Ca": 0.02, "Na": 0.03}, "threshold_shift_V": -2.574, "largest_force_left_eV_per_angstrom": 0.413, "dopants": {"Ca": {"effective_coordination_number": 4.52, "oxygen_bond_angstrom": 2.32, "share_of_its_oxygens_on_Si": 0.36, "share_of_its_oxygens_on_Hf": 0.73}, "Na": {"effective_coordination_number": 4.87, "oxygen_bond_angstrom": 2.416, "share_of_its_oxygens_on_Si": 0.64, "share_of_its_oxygens_on_Hf": 0.36}}, "Si_O_Si_bridges": 43, "oxygens_on_one_Si": 10, "O_O_bonds": 0}, "structure_from_the_learned_potentials": {"cell_angstrom": [10.5, 10.5, 28.0], "elements": "O O Si O O O O Si O O O Si O O O Si O Si Si O O O O O O O Si O Si Si O O O Si O O Si O Si O Si O O O O Si O O Si O Si O O O O Si O O Si O O Si Si O O Si Si O Si Si O O O O Hf O O O O O O O O O Hf Hf O Hf Hf O O Hf O Hf O O O Hf O Hf Hf O O O O O O Hf Hf O O O Hf Hf O O Hf O Hf O O Hf O O O Hf O O O O Hf Hf O Hf O O O Hf O O O O Hf Hf O O Ca Ca Na Ca O Na O O Ca Ca O O Ca", "tags": "100010011000011001001011001001101010111110011001111100111000010011110011221211122212221211122112112121212221221112121211222212211112221121112121111111111111111", "positions_angstrom": [[6.43, 9.232, 9.648], [10.329, 9.98, 5.228], [3.38, 1.358, 5.931], [6.757, 5.049, 8.125], [0.849, 9.332, 9.674], [6.169, 8.656, 5.428], [4.841, 9.188, 7.61], [3.778, 8.268, 11.596], [5.596, 5.521, 13.187], [3.032, 5.545, 5.003], [8.821, 7.913, 5.304], [7.364, 7.682, 5.971], [7.902, 3.769, 6.156], [8.196, 7.434, 10.165], [2.819, 2.397, 10.047], [0.332, 0.782, 6.046], [10.494, 8.426, 7.336], [4.004, 2.13, 8.973], [10.331, 9.633, 8.425], [9.469, 2.91, 8.152], [9.24, 4.164, 10.426], [4.723, 3.605, 8.752], [6.075, 4.887, 10.729], [4.929, 0.854, 9.438], [10.488, 4.592, 6.448], [1.016, 7.548, 5.037], [8.811, 2.753, 9.627], [3.54, 8.05, 5.665], [9.413, 3.357, 6.591], [4.881, 5.374, 11.79], [10.203, 1.188, 13.432], [0.295, 0.471, 7.65], [9.284, 1.511, 10.432], [10.304, 8.426, 5.706], [4.237, 6.736, 11.2], [1.853, 0.997, 5.61], [0.978, 9.136, 11.299], [8.644, 6.494, 12.665], [2.536, 3.228, 11.435], [8.574, 3.666, 17.312], [1.321, 1.091, 13.325], [9.912, 2.078, 5.724], [6.963, 6.157, 5.668], [7.177, 2.866, 9.529], [0.949, 4.85, 8.946], [3.625, 4.202, 5.769], [1.872, 6.428, 7.168], [2.113, 8.024, 11.588], [7.706, 8.468, 9.032], [3.877, 9.005, 10.083], [6.173, 4.114, 9.309], [1.42, 10.362, 12.202], [3.558, 1.579, 7.538], [3.666, 2.724, 5.079], [3.798, 4.169, 11.729], [4.977, 9.747, 9.159], [4.403, 8.992, 12.826], [4.324, 0.111, 5.464], [2.386, 6.914, 5.684], [5.187, 4.408, 6.136], [7.48, 7.823, 7.571], [9.244, 7.19, 11.399], [4.714, 9.126, 6.009], [2.556, 3.998, 6.992], [9.959, 8.668, 11.777], [0.196, 4.862, 10.376], [10.054, 2.951, 17.214], [2.21, 2.244, 12.631], [6.7, 4.818, 6.513], [1.29, 4.928, 7.404], [0.012, 6.426, 10.698], [8.814, 9.652, 8.93], [6.398, 5.64, 22.933], [1.148, 8.394, 21.172], [3.224, 2.289, 15.984], [1.14, 5.667, 20.981], [9.88, 9.416, 15.465], [7.85, 1.309, 16.672], [10.324, 2.153, 15.857], [4.652, 8.396, 21.161], [4.651, 0.421, 20.976], [6.399, 0.39, 22.928], [4.463, 3.573, 17.049], [2.896, 5.642, 22.927], [9.901, 9.514, 21.47], [8.146, 1.677, 22.565], [2.918, 4.336, 19.42], [8.147, 6.926, 22.563], [4.663, 0.45, 18.736], [7.205, 3.358, 14.681], [2.865, 1.384, 17.844], [4.648, 1.679, 22.559], [4.647, 3.145, 21.17], [6.471, 8.271, 17.567], [6.358, 4.398, 19.418], [9.898, 8.079, 22.997], [0.695, 4.156, 17.23], [8.025, 0.532, 18.642], [6.396, 8.082, 22.984], [4.658, 4.998, 18.48], [4.648, 6.931, 22.554], [8.181, 9.472, 17.412], [6.396, 2.831, 22.994], [6.433, 9.698, 19.301], [1.144, 3.142, 21.17], [9.895, 5.637, 22.933], [8.154, 8.391, 21.172], [9.993, 8.302, 17.412], [9.893, 4.261, 21.463], [9.895, 2.829, 22.99], [5.065, 6.955, 18.207], [9.836, 4.6, 19.382], [8.006, 5.166, 18.578], [2.895, 4.262, 21.463], [9.945, 9.762, 19.235], [2.901, 8.081, 22.984], [1.76, 5.636, 15.802], [9.901, 0.389, 22.942], [1.198, 0.334, 18.766], [0.184, 6.967, 15.908], [2.896, 2.83, 22.99], [2.901, 9.514, 21.459], [8.154, 0.415, 20.985], [4.649, 5.666, 20.977], [8.26, 7.04, 17.97], [1.146, 1.678, 22.562], [2.902, 0.39, 22.926], [2.131, 0.735, 14.685], [4.998, 1.615, 15.52], [6.461, 5.014, 17.018], [6.533, 2.955, 16.424], [6.398, 4.262, 21.464], [8.145, 3.138, 21.17], [1.145, 6.928, 22.561], [1.257, 9.496, 17.276], [6.246, 1.658, 18.523], [8.145, 5.665, 20.981], [1.181, 5.316, 18.907], [2.748, 5.831, 17.494], [2.919, 9.794, 19.393], [1.144, 0.419, 20.981], [4.822, 9.612, 17.268], [6.405, 9.514, 21.459], [9.048, 0.667, 15.164], [10.141, 1.783, 18.417], [7.625, 0.055, 13.897], [1.557, 8.928, 15.004], [3.033, 8.076, 17.898], [8.484, 7.724, 14.629], [5.105, 6.126, 15.29], [1.22, 4.166, 11.365], [2.241, 7.272, 9.308], [2.576, 3.961, 15.072], [6.36, 7.98, 15.631], [5.554, 9.976, 14.651], [8.66, 0.195, 11.988], [2.935, 7.096, 15.175], [0.732, 7.189, 18.583], [7.607, 4.501, 12.921]]}, "structure_after_r2SCAN": {"cell_angstrom": [10.5, 10.5, 28.0], "elements": "O O Si O O O O Si O O O Si O O O Si O Si Si O O O O O O O Si O Si Si O O O Si O O Si O Si O Si O O O O Si O O Si O Si O O O O Si O O Si O O Si Si O O Si Si O Si Si O O O O Hf O O O O O O O O O Hf Hf O Hf Hf O O Hf O Hf O O O Hf O Hf Hf O O O O O O Hf Hf O O O Hf Hf O O Hf O Hf O O Hf O O O Hf O O O O Hf Hf O Hf O O O Hf O O O O Hf Hf O O Ca Ca Na Ca O Na O O Ca Ca O O Ca", "tags": "100010011000011001001011001001101010111110011001111100111000010011110011221211122212221211122112112121212221221112121211222212211112221121112121111111111111111", "positions_angstrom": [[6.429, 9.337, 9.613], [10.329, 9.98, 5.228], [3.38, 1.358, 5.931], [6.757, 5.049, 8.125], [0.838, 9.353, 9.671], [6.169, 8.656, 5.428], [4.841, 9.188, 7.61], [3.665, 8.119, 11.574], [5.604, 5.347, 13.274], [3.032, 5.545, 5.003], [8.821, 7.913, 5.304], [7.364, 7.682, 5.971], [7.902, 3.769, 6.156], [8.012, 7.425, 10.201], [2.736, 2.5, 9.98], [0.332, 0.782, 6.046], [10.494, 8.426, 7.336], [3.954, 2.148, 8.985], [10.331, 9.633, 8.425], [9.469, 2.91, 8.152], [9.442, 3.968, 10.517], [4.723, 3.605, 8.752], [6.01, 4.939, 10.694], [4.754, 0.797, 9.507], [10.488, 4.592, 6.448], [1.016, 7.548, 5.037], [8.85, 2.691, 9.639], [3.54, 8.05, 5.665], [9.413, 3.357, 6.591], [4.89, 5.218, 11.871], [9.872, 1.151, 13.125], [0.295, 0.471, 7.65], [9.234, 1.327, 10.26], [10.304, 8.426, 5.706], [4.091, 6.55, 11.378], [1.853, 0.997, 5.61], [0.87, 9.094, 11.295], [8.598, 6.433, 12.658], [2.508, 3.276, 11.418], [8.279, 3.492, 17.168], [0.984, 1.127, 13.186], [9.912, 2.078, 5.724], [6.963, 6.157, 5.668], [7.216, 2.909, 9.566], [0.943, 4.847, 8.928], [3.625, 4.202, 5.769], [1.872, 6.428, 7.168], [1.998, 7.952, 11.502], [7.658, 8.466, 9.035], [3.893, 8.774, 10.02], [6.175, 4.123, 9.326], [1.299, 10.244, 12.291], [3.558, 1.579, 7.538], [3.666, 2.724, 5.079], [3.91, 3.908, 11.841], [4.913, 9.703, 9.179], [4.263, 8.958, 12.73], [4.324, 0.111, 5.464], [2.386, 6.914, 5.684], [5.187, 4.408, 6.136], [7.48, 7.823, 7.571], [9.122, 7.136, 11.369], [4.714, 9.126, 6.009], [2.556, 3.998, 6.992], [9.838, 8.622, 11.702], [0.251, 4.876, 10.389], [9.808, 2.949, 16.9], [1.785, 2.267, 12.381], [6.7, 4.818, 6.513], [1.29, 4.928, 7.404], [-0.152, 6.412, 10.572], [8.818, 9.579, 8.926], [6.047, 5.521, 22.684], [0.797, 8.275, 20.924], [2.954, 2.316, 15.806], [0.789, 5.547, 20.732], [9.491, 9.619, 15.28], [7.652, 1.123, 16.624], [9.934, 2.329, 15.438], [4.301, 8.277, 20.912], [4.3, 0.302, 20.727], [6.048, 0.271, 22.68], [4.188, 3.511, 16.919], [2.545, 5.522, 22.678], [9.55, 9.395, 21.221], [7.796, 1.558, 22.316], [2.522, 4.237, 19.177], [7.796, 6.807, 22.314], [4.296, 0.326, 18.488], [7.206, 2.68, 14.608], [2.613, 1.296, 17.605], [4.297, 1.56, 22.31], [4.296, 3.026, 20.921], [6.148, 8.115, 17.328], [6.017, 4.293, 19.138], [9.547, 7.96, 22.748], [0.318, 4.264, 16.891], [7.656, 0.282, 18.48], [6.045, 7.962, 22.736], [4.253, 4.895, 18.361], [4.297, 6.812, 22.305], [7.807, 9.274, 17.212], [6.045, 2.712, 22.745], [6.067, 9.556, 19.064], [0.793, 3.023, 20.921], [9.544, 5.518, 22.684], [7.803, 8.272, 20.923], [9.642, 8.265, 17.12], [9.542, 4.142, 21.214], [9.544, 2.71, 22.741], [4.738, 6.784, 17.884], [9.51, 4.507, 19.137], [7.689, 5.052, 18.328], [2.544, 4.143, 21.214], [9.571, 9.778, 18.958], [2.55, 7.962, 22.735], [1.43, 5.679, 15.57], [9.55, 0.27, 22.693], [0.898, 0.268, 18.518], [-0.179, 7.021, 15.572], [2.545, 2.711, 22.741], [2.55, 9.394, 21.21], [7.803, 0.296, 20.736], [4.298, 5.547, 20.728], [7.941, 6.898, 17.707], [0.795, 1.558, 22.313], [2.552, 0.27, 22.678], [1.789, 0.889, 14.568], [4.687, 1.571, 15.346], [6.285, 4.835, 16.63], [6.264, 2.74, 16.375], [6.047, 4.143, 21.215], [7.794, 3.019, 20.921], [0.794, 6.809, 22.312], [0.927, 9.428, 17.03], [5.878, 1.545, 18.256], [7.794, 5.546, 20.732], [0.809, 5.28, 18.662], [2.418, 5.768, 17.27], [2.603, 9.671, 19.132], [0.793, 0.3, 20.732], [4.519, 9.507, 17.006], [6.054, 9.395, 21.21], [8.588, 0.844, 14.856], [10.214, 1.836, 18.031], [7.289, -0.134, 13.623], [1.137, 9.019, 14.789], [2.712, 8.014, 17.557], [8.03, 8.058, 14.31], [4.706, 6.029, 15.253], [1.47, 4.512, 11.329], [2.117, 7.263, 9.288], [2.392, 4.062, 14.874], [6.027, 7.856, 15.408], [5.229, 9.915, 14.549], [8.304, 0.078, 11.738], [2.593, 7.202, 15.066], [0.358, 7.134, 18.292], [7.676, 4.527, 13.589]]}, "run_times": ["melt and quench of 2 cells with the learned potential PET-MAD, 64 runs (159 atoms): 2,047 to 5,089 s each on 4 vCPUs (AMD EPYC, Intel Xeon).", "r²SCAN relaxation, 128 runs (159 atoms): 94 to 1,174 s each on 16 vCPUs (AMD EPYC, Intel Xeon).", "HSE06 single point, 4 runs (159 atoms): 416 to 817 s each on 16 vCPUs (AMD EPYC, Intel Xeon)."]}